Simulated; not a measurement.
{"formula": "Zr2Rh3Zn", "space_group": "P-3m1", "property": "plasma frequency and Fermi velocity", "method": {"name": "r²SCAN", "program": "The DFT code and BoltzTraP2 26.3.1", "known_error": "In our tests on 28 metals, its plasma frequencies missed the measured ones by 13% in the median and were mostly too high, most of all in the magnets Fe and FeSn, at 1.7 and 2.6 times the measured."}, "notes": ["BoltzTraP2 interpolated the bands from 2234 irreducible k-points. The sums over the Fermi surface are at 300 K, without spin–orbit coupling. The plasma frequency is Drude's, unscreened. All electrons are taken to have one mean free path λ, which isn't calculated. Correlations that make electrons heavier are left out."], "structure": {"cell": {"a": 4.51, "c": 11.058}, "sites": [["Zr", "1a", 0, 0, 0], ["Zr", "1b", 0, 0, 0.5], ["Zr", "2d", "1/3", "2/3", 0.1852], ["Rh", "2c", 0, 0, 0.2498], ["Rh", "2d", "1/3", "2/3", 0.4225], ["Rh", "2d", "1/3", "2/3", 0.9201], ["Zn", "2d", "1/3", "2/3", 0.6646]], "relaxed_in": "r²SCAN", "starting_structure": "a calculated one from the Alexandria database"}, "values": {"plasma_frequency_eV": 3.6, "rms_fermi_velocity_1e5_m_per_s": 3.44, "resistivity_times_mean_free_path_1e-16_ohm_m2": 14.2, "lowest_plasma_frequency_eV": 3.5, "highest_plasma_frequency_eV": 3.65, "resistivity_times_mean_free_path_along_best_axis_1e-16_ohm_m2": 14.0, "resistivity_times_mean_free_path_along_worst_axis_1e-16_ohm_m2": 14.8}, "ground_state": {"method": "r²SCAN", "program": "dft", "energy_above_hull_meV_per_atom": 42, "magnetic_order": "none"}, "notes_on_the_results": {"notes": ["The plasma frequency is 3.65 eV in the ab plane and 3.50 along c, with a root mean square of 3.60. On their own k-mesh, these sums have 0.68 states per eV and atom at the Fermi level.", "The resistivity times λ is 14.0 × 10⁻¹⁶ Ω m² in the ab plane and 14.8 along c, with a harmonic mean of 14.2."]}, "run_times": {"this_property": ["r²SCAN single point with band energies (12 atoms, 243 k-points, bands at 58 k-points): 18 s on 4 vCPUs (AMD EPYC).", "r²SCAN single point with band energies, 10 runs (12 atoms, 243 k-points): from 10 s (bands at 119 k-points) to 32 s (bands at 846 k-points) on 16 vCPUs (AMD EPYC), summing to 3.7 min.", "BoltzTraP2, band interpolation and Boltzmann transport, 5 runs (12 atoms, 5 bands): from 4 s (58 irreducible k-points) to 38 s (2,234 irreducible k-points) on 4 vCPUs (AMD EPYC), summing to 58 s.", "Together these used 64 vCPU-minutes."]}}